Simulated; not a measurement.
{"formula": "Ga2AsS4", "space_group": "P4/nnc", "property": "refractive index and optical absorption", "method": {"name": "r²SCAN by independent particles, moved to HSE06's gap, without excitons, local fields, phonons or spin–orbit coupling", "program": "dft", "known_error": "In our tests on 54 crystals with direct gaps over 1.2 eV, it missed the refractive index measured below the gap by 3% on average, while Abbe numbers were about a quarter too high, and absorption near the edge was often only half the measured."}, "notes": ["Local fields, which are strong in a molecule or a molecular ion, would lower the index most along its bonds, and can halve the birefringence.", "The onsets share the error of HSE06's gap. In our tests on 150 semiconductors to which it gave 1 to 4 eV, HSE06 missed the measured gap by 0.3 eV on average, and was up to about 1 eV too narrow in ionic ones.", "The remaining notes are on the crystal's structure and ground state.", "The gap in r²SCAN is typically 20 to 30% too narrow, by our tests."], "values": {"refractive_index_at_long_wavelengths": 2.7, "electronic_permittivity": 7.31, "refractive_index_at_589_nm": 2.95, "refractive_index_at_589_nm_by_polarisation": {"across c": 3.07, "along c": 2.71}, "birefringence_at_long_wavelengths": 0.241, "birefringence_at_589_nm": 0.355, "abbe_number": 7.8, "onset_of_direct_absorption_at_1_per_μm_eV": 2.96, "onset_above_band_gap_eV": 0.12, "onset_of_direct_absorption_at_10_per_μm_eV": 3.05, "direct_absorption_at_589_nm_per_μm": 0, "efficiency_of_an_ideal_solar_cell_0.5_μm_thick_by_direct_absorption_percent": 4.8}, "structure": {"origin_choice": 2, "cell": {"a": 7.228, "c": 12.093}, "sites": [["Ga", "4c", 0.25, 0.75, 0.75], ["Ga", "4d", 0.25, 0.75, 0], ["As", "4e", 0.25, 0.25, 0.138], ["S", "16k", 0.0745, 0.5886, 0.6264]], "relaxed_in": "r²SCAN", "starting_structure": "a guess, made by putting other elements into another crystal's structure, and relaxing or resizing it with learned potentials"}, "ground_state": {"method": "r²SCAN", "program": "dft", "energy_above_hull_meV_per_atom": 64, "magnetic_order": "none"}, "notes_on_the_results": {"notes": ["Every transition is moved up by 0.51 eV, which makes the least direct gap 2.96 eV, as in HSE06. The band gap in HSE06 is 2.84 eV, and without phonons nothing is absorbed between the two.", "The transition across r²SCAN's least direct gap, at A, is weak: its Kane energy 2|p|²/m is 0.34 eV, as a mean over polarisations (0.50 across c and 0.00 along c). Several states lie at each end, and the Kane energy is summed over those at one end. The first transition at that point whose mean Kane energy is 1 eV or more lies 0.72 eV higher. But absorption is strong just above that gap, so the transition across the least direct gap doesn't describe the edge.", "Up to 10 eV, the mean ε₂, smoothed by 0.1 eV, has peaks of 6.8 at 3.4 eV, 14 at 4.2 eV, 12 at 4.8 eV and 7.3 at 8.2 eV.", "Sunlight (AM1.5G) offers 2.8 mA/cm² above the band gap of 2.84 eV, of which a film 500 nm thick on a mirror, with no reflection at its front, absorbs 2.1 by direct transitions. With only the radiative loss of a perfect absorber with that gap, a film's efficiency would be 4.8%."]}, "run_times": {"this_property": ["HSE06 single point with band energies (28 atoms, 18 k-points, bands at 6 k-points): 55 s on 16 vCPUs (AMD EPYC).", "r²SCAN single point with independent-particle optics (28 atoms, 36 k-points, 18-point k-mesh for the optics, 248 bands, k·p interpolation between the k-points): 1.7 min on 4 vCPUs (AMD EPYC).", "r²SCAN single point with independent-particle optics (28 atoms, 36 k-points, 1 k-point for the optics, 47 empty bands): 38 s on 4 vCPUs (AMD EPYC).", "Together these used 24 vCPU-minutes."]}}